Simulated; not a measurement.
{"formula": "Mn4AuAlC2", "space_group": "P-6m2", "property": "Bader charges", "method": {"name": "r²SCAN, with Bader's analysis of the density", "program": "our DFT code", "known_error": "In our tests on over 100 crystals, our DFT code's and VASP's mean charges of an element differed by 0.01 e in the median, and by about 0.3 e at most, in perchlorates, where our DFT code's match a calculation with all the electrons."}, "notes": ["Sites are numbered by element in the order of the structure's list, and are given only where an element's atoms differ by 0.05 e or more.", "A Bader charge is not an oxidation state: in a salt it's usually smaller, and in an alloy it also counts how the atoms share the space.", "Our own script averages the atoms' charges, and gives any maximum of the density on a bond between two like atoms of a non-metal or metalloid to those atoms.", "Electrons between the atoms, as in an electride, count as an atom's unless the density has a maximum there.", "The values leave out spin–orbit coupling.", "The remaining notes are on the crystal's structure and ground state.", "r²SCAN can give a metal moments that are too large, or that the real one lacks, and can choose the wrong order."], "values": {"mean_charges_e": {"Mn": 0.78, "Au": -0.64, "Al": 0.3, "C": -1.38}, "charges_of_unlike_sites_e": {"Mn1": 0.52, "Mn2": 1.03}, "mean_basin_volumes_Å3": {"Mn": 10.4, "Au": 19.7, "Al": 14.2, "C": 9.6}}, "structure": {"cell": {"a": 2.907, "c": 12.906}, "sites": [["Mn", "2g", 0, 0, 0.3376], ["Mn", "2h", "1/3", "2/3", 0.1723], ["Au", "1a", 0, 0, 0], ["Al", "1d", "1/3", "2/3", 0.5], ["C", "2i", "2/3", "1/3", 0.2549]], "relaxed_in": "r²SCAN", "starting_structure": "a calculated one from the Open Quantum Materials Database"}, "ground_state": {"method": "r²SCAN", "program": "our DFT code", "energy_above_hull_meV_per_atom": 76, "magnetic_order": "antiferromagnetic"}, "run_times": {"this_property": ["Our DFT code, r²SCAN single point with Bader charges (8 atoms, 1,156 k-points, spin-polarised): 34 s on 16 vCPUs (AMD EPYC)."]}}